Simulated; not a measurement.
{"formula": "In5Te6", "space_group": "C2/m", "property": "barrier to an atom's migration", "of": {"atom": "Te", "mechanism": "interstitial", "path": "the easiest"}, "method": {"name": "r²SCAN+rVV10 in a supercell, on paths from nudged elastic bands in the learned potential PET-OMat", "program": "The DFT code, with UPET 0.3.1 and ASE 3.30 for the paths", "known_error": ""}, "notes": ["The barrier is the least energy, above the lowest form of one isolated interstitial, at which the hops that were found join into an endless path. The energy to make the interstitial, its binding to other defects, and zero-point motion are left out.", "The potential's own figures, the hops' lengths and the size corrections come from structures that the learned potential PET-OMat relaxed and DFT didn't. The potential was trained on PBE.", "Each energy has its own size correction, for the strain between the defect and its periodic copies, which the potential finds in a cell of 275 atoms.", "Within one search, any second potential only recalculates the energies, with no atom moved, and its figures aren't given here.", "The search follows a limited number of forms and hops, and can miss a lower path.", "Fixed settings of the search for hops, unless a run says otherwise: BFGS relaxes the defect's forms to 0.015 eV/Å or for 150 steps, whichever comes first. Each hop is first relaxed halfway along, in up to 5 of the roomiest ways past the atoms in between. Only hops that may bear on a barrier, and a few more, get a band, by one of those ways. Another way gets one only if its middle lies below that band's top, so a lower way can be missed. A band starts with 5 to 9 images between its ends, and has springs of 1 eV/Å² and the improved tangent. FIRE moves it to 0.3 eV/Å or for 25 steps, and then, with its top image climbing and looser limits for the others, to 0.04 eV/Å or for 80 steps. A band that passes a resting place is split there. A top image that hasn't settled is then moved on its own, by BFGS. A hop is given up if its ends relax to other places, if over 0.12 eV/Å is left on its top image, or if an atom jumps over 2.2 Å between images. In a larger cell BFGS relaxes each form and saddle to 0.01 eV/Å or for 110 steps, with a saddle kept from moving along its unstable mode, or along its band if none is found. It counts as lost there if its fastest atom's distance to one of its 4 nearest neighbours changes by over 0.3 Å. Any band still running 120 minutes into the search is stopped, and so is any relaxation at 180 minutes.", "Fixed settings of the denser bands in PET-OMat: up to 12 hops that still have no saddle, and may decide the easiest path or the barrier that was asked for, get such bands from two starts, and keep the lower. Those have 7 to 35 images between their ends, whatever number the run has set, and springs of 5 eV/Å². FIRE moves them whole for up to 250 steps, and only then do their top images climb, by BFGS. They are given up 220 minutes into the search, and in this potential the search's other two limits on time are 180 minutes longer than usual.", "Fixed settings of DFT's correction of a hop: it takes up to 10 quasi-Newton steps, which start from the potential's force constants and move no atom over 0.2 Å. They end once the next is predicted to change the energy by under 0.02 eV, or 0.06 after the last that is allowed, and that change is added. A saddle whose first forces reach 0.15 eV/Å (rms) is also tested by a step off it, if any step is left.", "The values leave out spin–orbit coupling."], "caution": "Some of these results are doubtful; see the notes after them.", "structure": {"cell": {"a": 7.425, "b": 12.85, "c": 7.451, "beta": 109.83}, "sites": [["In", "2a", 0, 0, 0], ["In", "4g", 0, 0.3232, 0], ["In", "4h", 0, 0.1628, 0.5], ["Te", "4i", 0.2534, 0, 0.7567], ["Te", "8j", 0.2461, 0.3357, 0.746]], "relaxed_in": "r²SCAN+rVV10", "starting_structure": "a calculated one from the Alexandria database"}, "values": {"barrier_eV": 1.27, "path_crosses_the_crystal": "in all three directions", "hops_calculated_in_DFT": [{"between": "form A and form B", "atoms_move_in_step": false, "atoms_move_by_Å": [3.68, 2.97], "saddle_above_the_lowest_form_eV": 1.27}, {"between": "form A and form B", "atoms_move_by_Å": [2.97, 2.16], "saddle_above_the_lowest_form_eV": 1.27}, {"between": "form A and form B", "atoms_move_by_Å": [3.37, 3.07], "saddle_above_the_lowest_form_eV": 1.27}, {"between": "form B and form B", "length_Å": 3.56, "direction": "in the ac plane", "saddle_above_the_lowest_form_eV": 1.5}], "energy_above_the_lowest_form_eV": {"form A": 0.0, "form B": 1.26}, "neighbours_of_the_atom_that_moves_farthest": {"at_the_limiting_saddle": "3 In at 2.77 to 3.15 Å and 2 Te at 2.81 to 3.15 Å", "nearest_other_atom_there": "Te at 3.55 Å", "nearest_In_there_had_they_not_moved": "2.07 to 3.08 Å", "nearest_In_when_it_is_on_its_lattice_site": "5 at 2.98 to 3.06 Å"}, "size_correction_in_the_barrier_eV": -0.03, "by_the_learned_potential_alone": {"barrier_eV": 1.29, "energies_along_the_limiting_hop_without_size_correction_eV": [0.0, 0.49, 1.22, 1.27, 1.21, 1.29, 1.2, 0.52, 0.0, 0.64, 1.18, 1.33, 1.23], "limiting_hop_bows_by_Å": 2.0}}, "ground_state": {"method": "r²SCAN+rVV10", "program": "dft", "energy_above_hull_meV_per_atom": 26, "magnetic_order": "none"}, "notes_on_the_results": {"notes": ["The supercell has 55 atoms and repeats every 12.2 Å, with the crystal's lattice held. The interstitial is neutral, since the crystal is a metal. PET-MAD was tried first, but didn't reach the saddle of a hop that might decide the barrier.", "As the potential relaxes it, without DFT, the interstitial can rest in several forms. Form A is at (0.50, 0.00, 0.50), with 12 In at 4.27 to 4.44 Å and 6 Te at 3.13 Å. Form B, which is 1.22 eV higher, is at (0.24, 0.27, 0.01), with 2 In at 2.78 to 2.86 Å and 3 Te at 2.96 to 3.45 Å.", "As the potential relaxes it, form B has equivalent places 0.6 Å apart, which the search counts as one. No saddle was sought for the step between them, so if the path needs that step, the barrier may be higher.", "In the potential, and before any correction for the cell's size, the limiting hop has a resting place on the way, 1.32 eV below the saddle.", "On the potential's interstitial and saddle, r²SCAN+rVV10 found forces of 0.11 eV/Å (rms). Relaxing them in r²SCAN+rVV10 moved atoms by up to 0.20 Å. That took 2 steps for the interstitial and 1 step for the saddle.", "Of 6 candidate hops, the potential has a finished band for 5. With no correction for the cell's size, it has the limiting hop's top at 1.33 eV. The lowest hop that this calculation left to the potential is one from form B to form B, in which 2 atoms move together, by 3.68 and 2.16 Å, with its top at 1.60 eV. Those with no finished band include one from form B to form B, in which 2 atoms move, by 4.01 and 3.37 Å, whose roughly relaxed middle lies at 1.38 eV (though its saddle is probably over 1.41).", "The limiting hop has another hump, at 1.27 eV in the potential, which DFT didn't calculate, so the barrier may be higher.", "Joining hops into one network in all three directions takes 1.27 eV, by a calculation that rests partly on structures which only the potential relaxed."]}, "run_times": {"this_property": ["The learned potential PET-MAD, relaxations and nudged elastic bands for an interstitial's hops, then single points of the smaller cell in PET-OMat (56 atoms, at least 30 paths, minima and saddles relaxed again with 276 atoms): 2.7 h on 16 vCPUs (AMD EPYC).", "The learned potential PET-OMat, relaxations and nudged elastic bands for an interstitial's hops, then single points of the smaller cell in PET-MAD (56 atoms, at least 5 paths, minima and saddles relaxed again with 276 atoms): 7.0 min on 16 vCPUs (Intel Xeon).", "The learned potential PET-OMat, finite-difference Hessian to precondition DFT's steps, 6 runs (56 atoms): 31 to 40 s each on 4 vCPUs (AMD EPYC), summing to 3.7 min.", "r²SCAN+rVV10 single point, 16 runs (56 atoms, 48 k-points): 57 s to 3.1 min each on 16 vCPUs, summing to 36 min.", "Together these used 54 vCPU-hours."]}}